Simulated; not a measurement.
{"material": "amorphous SiO₂/largely crystalline HfO₂ with an oxide layer of Ta", "family": "dipole layers between amorphous silica and largely crystalline hafnia", "design": {"dopant": "Ta", "codopant": null, "share": 50}, "added_cations_1e14_per_cm2": {"Ta": 7.26}, "method": "Learned potentials made this structure. NEP89 quenched the two films, and PET-MAD relaxed them, and then, with every mass set to 25 u, melted the middle of the stack at 5000 K, held it at 3200 K for 4.5 ps, cooled it to 1400 K in 9 ps and then to 100 K, and relaxed it. r²SCAN at 500 eV (PAW, Γ point, dipole correction) then relaxed it for up to 12 steps, towards 0.12 eV/Å. Atoms tagged 0 stayed where the potentials put them, and those tagged 2 moved as one body. The undoped stacks' and crystalline oxides' values were calculated beforehand in the DFT code, with the same PAW files. A threshold shift is the vacuum step of a blank, which is the same stack with a layer of HfO₂, less this stack's.", "check_against_measurements": "This method missed its check: for six elements, differences between mean shifts were 0.32 V off, where 0.25 was allowed and predicting no change gives 0.44. That supports a large change's direction, and not its size. The other quantities are unchecked.", "limits": "There is no silicon channel, gate metal or fixed charge, and the layer was put at the interface by hand. The potentials have no explicit long-range electrostatics. PET-MAD's energies favour large dipoles more than r²SCAN's do, so it probably exaggerates differences between layers. The slab's free faces can set its gap. The melt's height is fixed by an assumed volume for each oxide, which the added thickness mostly repeats.", "note": "This is one small glass. Its step scatters from glass to glass by 0.6 to 1.2 V, depending on the layer, so only the mean of many is a prediction. A state's shares are as the DFT code divides it among the atoms, and another division would give other shares.", "zero_of_the_shifts": "The blank only adds HfO₂ to HfO₂, which should shift nothing, yet its vacuum step lies 0.26 ± 0.05 V from that of the stack with no layer, for an unknown cause. So the zero of these shifts is unsure by about that much, and those from the blank were mostly more negative than the measured ones. This layer's mean shift is negative from the blank and positive from the stack with no layer, so the calculation doesn't show which way it moves a threshold.", "threshold_shift_of_all_cells_V": {"mean": -0.119, "standard_error": 0.067, "cells": 127, "mean_from_the_stack_with_no_layer": 0.142}, "r2SCAN": {"vacuum_step_hafnia_less_silica_eV": -0.814, "slab_gap_eV": 3.358, "highest_filled_state_shares": {"O": 0.96, "Si": 0.0, "Hf": 0.04, "Ta": 0.0}, "lowest_empty_state_shares": {"O": 0.38, "Si": 0.01, "Hf": 0.04, "Ta": 0.57}, "threshold_shift_V": -0.888, "largest_force_left_eV_per_angstrom": 0.083, "dopants": {"Ta": {"effective_coordination_number": 4.86, "oxygen_bond_angstrom": 1.919, "share_of_its_oxygens_on_Si": 0.27, "share_of_its_oxygens_on_Hf": 0.5}}, "Si_O_Si_bridges": 44, "oxygens_on_one_Si": 8, "O_O_bonds": 0}, "structure_from_the_learned_potentials": {"cell_angstrom": [10.5, 10.5, 30.0], "elements": "O O O O O Si Si Si Si O Si Si O O O O O O O O Si Si O O Si Si O O O O Si O O Si Si O O Si O O Si Si Si Si O Si O O O O O O Si Si O O O Si O O O O O Si O O O O O Si O O Hf O Hf Hf Hf Hf O O O O O O O O O O O Hf O O O O O O O O O O O O O O Hf Hf Hf O O O O O Hf Hf Hf O O O O O Hf Hf Hf Hf Hf Hf O Hf O Hf Hf O O O O O Hf Hf O O Hf O O O O O O O O O Ta Ta Ta O Ta Ta O O Ta O O O O O O Ta O O O O O Ta", "tags": "0110100111100100111001010110001111000011111110111000011100000000001110012211112111212112212221211212122112122121212112121221222211221111212221121111111111111111111111111111", "positions_angstrom": [[1.5, 6.109, 8.741], [10.201, 3.191, 14.265], [0.22, 10.279, 11.648], [9.453, 1.032, 5.414], [2.363, 6.682, 17.248], [4.208, 8.184, 6.419], [9.647, 2.476, 6.209], [8.971, 6.082, 11.413], [1.36, 9.779, 10.567], [4.24, 9.652, 10.9], [7.097, 4.389, 9.681], [3.072, 6.487, 8.608], [7.533, 4.379, 8.11], [9.515, 4.737, 12.141], [8.498, 3.562, 5.796], [2.8, 2.696, 7.733], [2.098, 0.678, 9.977], [3.315, 3.144, 10.929], [4.427, 7.65, 12.442], [9.347, 2.106, 7.772], [7.524, 4.675, 6.524], [0.1, 4.409, 13.302], [7.769, 8.031, 7.853], [2.807, 2.103, 13.166], [6.704, 9.218, 7.883], [0.345, 7.251, 9.06], [8.697, 7.052, 12.736], [3.265, 4.152, 5.649], [8.193, 6.123, 6.14], [9.105, 8.671, 5.613], [2.045, 2.874, 11.968], [5.288, 1.436, 14.86], [9.302, 0.738, 9.879], [7.15, 1.985, 11.365], [9.963, 10.041, 5.926], [0.976, 9.902, 5.406], [5.645, 8.907, 6.698], [2.952, 1.328, 8.598], [6.425, 0.695, 10.73], [0.586, 2.295, 11.44], [4.327, 5.245, 14.148], [3.629, 8.173, 11.159], [9.915, 1.154, 11.324], [4.781, 3.777, 11.426], [10.0, 6.754, 10.358], [2.338, 2.895, 6.177], [8.533, 1.527, 12.154], [3.629, 6.95, 10.083], [7.615, 3.547, 14.967], [3.351, 7.867, 7.772], [0.69, 3.065, 6.044], [9.98, 10.101, 7.548], [4.397, 5.188, 6.287], [5.274, 10.385, 9.962], [5.959, 9.102, 9.277], [5.502, 4.348, 10.07], [5.934, 4.643, 6.084], [2.359, 10.478, 6.021], [3.961, 5.355, 7.855], [3.424, 9.337, 5.599], [2.252, 0.192, 7.653], [2.692, 1.472, 5.426], [4.458, 0.77, 8.862], [8.807, 7.499, 6.746], [10.143, 7.243, 7.609], [4.354, 6.725, 5.672], [0.832, 8.77, 9.384], [7.692, 5.657, 10.514], [7.714, 2.998, 10.233], [9.003, 0.622, 8.329], [7.481, 0.161, 7.9], [2.126, 8.67, 11.488], [3.914, 4.971, 24.165], [5.064, 3.22, 24.59], [8.267, 8.186, 20.306], [5.349, 3.477, 19.362], [7.064, 8.327, 16.517], [0.703, 10.281, 18.997], [10.313, 3.23, 24.594], [1.181, 3.306, 20.917], [9.544, 0.925, 15.658], [1.101, 4.942, 18.932], [2.621, 3.227, 24.541], [9.823, 8.713, 19.162], [5.384, 4.971, 22.776], [9.98, 3.603, 17.204], [7.82, 6.6, 15.62], [5.383, 8.473, 22.774], [10.31, 10.228, 24.589], [3.378, 8.711, 17.505], [7.868, 10.227, 24.539], [7.91, 8.477, 22.582], [5.384, 1.474, 22.771], [3.022, 8.151, 15.378], [2.619, 10.224, 24.536], [1.352, 1.647, 18.361], [8.936, 3.352, 19.968], [2.663, 1.479, 22.581], [1.534, 4.291, 12.577], [2.661, 8.478, 22.577], [1.692, 8.299, 18.846], [5.061, 10.223, 24.586], [5.058, 6.721, 24.589], [6.731, 6.781, 20.86], [5.648, 6.748, 19.021], [1.249, 10.229, 23.063], [3.307, 1.561, 17.891], [7.912, 4.975, 22.584], [10.309, 6.726, 24.59], [4.314, 5.355, 19.739], [7.867, 6.73, 24.54], [6.16, 9.027, 14.873], [6.502, 3.223, 23.064], [0.145, 3.079, 19.12], [1.252, 3.23, 23.066], [4.321, 8.177, 19.529], [7.396, 7.694, 18.523], [7.913, 1.479, 22.583], [7.479, 10.017, 20.254], [7.871, 3.227, 24.541], [2.492, 4.76, 20.423], [3.911, 8.472, 24.162], [9.162, 8.476, 24.167], [7.932, 4.883, 20.473], [6.498, 6.723, 23.065], [9.165, 4.976, 24.168], [2.617, 6.728, 24.532], [3.917, 1.473, 24.165], [1.785, 6.741, 20.864], [0.337, 6.815, 18.588], [6.5, 10.224, 23.064], [0.133, 8.478, 22.777], [6.704, 4.953, 18.779], [6.448, 3.537, 21.003], [3.004, 10.271, 18.925], [3.884, 10.036, 13.64], [9.165, 1.478, 24.168], [2.698, 8.581, 20.564], [0.135, 1.482, 22.778], [2.662, 4.973, 22.579], [1.247, 6.727, 23.061], [1.297, 10.045, 20.907], [4.973, 2.879, 17.397], [0.133, 4.977, 22.775], [4.922, 4.084, 15.057], [9.35, 6.331, 19.99], [4.42, 4.842, 12.579], [5.184, 7.72, 17.193], [10.394, 6.784, 16.609], [0.571, 8.135, 14.513], [7.606, 0.756, 18.786], [9.223, 7.131, 14.585], [1.666, 6.731, 15.531], [5.997, 1.533, 19.263], [3.296, 1.063, 14.674], [0.158, 9.926, 15.368], [5.142, 6.547, 14.557], [1.485, 0.263, 14.459], [4.581, 8.385, 14.192], [2.768, 5.518, 14.612], [7.308, 10.083, 17.419], [7.568, 2.171, 17.044], [3.774, 10.432, 16.51], [0.968, 9.673, 16.97], [5.908, 2.766, 12.101], [6.038, 2.793, 15.815], [9.535, 1.045, 18.975], [2.727, 2.196, 16.075], [3.414, 2.985, 19.501], [0.132, 5.706, 14.33], [8.857, 8.898, 15.269], [9.121, 2.752, 15.834]]}, "structure_after_r2SCAN": {"cell_angstrom": [10.5, 10.5, 30.0], "elements": "O O O O O Si Si Si Si O Si Si O O O O O O O O Si Si O O Si Si O O O O Si O O Si Si O O Si O O Si Si Si Si O Si O O O O O O Si Si O O O Si O O O O O Si O O O O O Si O O Hf O Hf Hf Hf Hf O O O O O O O O O O O Hf O O O O O O O O O O O O O O Hf Hf Hf O O O O O Hf Hf Hf O O O O O Hf Hf Hf Hf Hf Hf O Hf O Hf Hf O O O O O Hf Hf O O Hf O O O O O O O O O Ta Ta Ta O Ta Ta O O Ta O O O O O O Ta O O O O O Ta", "tags": "0110100111100100111001010110001111000011111110111000011100000000001110012211112111212112212221211212122112122121212112121221222211221111212221121111111111111111111111111111", "positions_angstrom": [[1.5, 6.109, 8.741], [10.216, 3.009, 14.156], [0.219, 10.239, 11.654], [9.453, 1.032, 5.414], [2.363, 6.538, 17.201], [4.208, 8.184, 6.419], [9.647, 2.476, 6.209], [8.998, 5.994, 11.413], [1.371, 9.747, 10.578], [4.231, 9.623, 10.89], [7.106, 4.34, 9.676], [3.072, 6.487, 8.608], [7.533, 4.379, 8.11], [9.597, 4.627, 12.054], [8.498, 3.562, 5.796], [2.8, 2.696, 7.733], [2.099, 0.65, 9.976], [3.333, 3.055, 10.853], [4.472, 7.572, 12.397], [9.347, 2.106, 7.772], [7.524, 4.675, 6.524], [0.138, 4.26, 13.242], [7.769, 8.031, 7.853], [2.834, 1.93, 13.057], [6.704, 9.218, 7.883], [0.336, 7.236, 9.067], [8.72, 6.89, 12.774], [3.265, 4.152, 5.649], [8.193, 6.123, 6.14], [9.105, 8.671, 5.613], [2.074, 2.759, 11.902], [5.301, 1.262, 14.795], [9.307, 0.694, 9.874], [7.157, 1.933, 11.342], [9.963, 10.041, 5.926], [0.976, 9.902, 5.406], [5.645, 8.907, 6.698], [2.952, 1.328, 8.598], [6.434, 0.637, 10.722], [0.586, 2.244, 11.389], [4.344, 5.109, 14.088], [3.638, 8.141, 11.16], [9.914, 1.107, 11.315], [4.783, 3.706, 11.366], [9.984, 6.72, 10.351], [2.338, 2.895, 6.177], [8.532, 1.478, 12.14], [3.635, 6.926, 10.076], [7.625, 3.357, 14.867], [3.351, 7.867, 7.772], [0.69, 3.065, 6.044], [9.98, 10.101, 7.548], [4.397, 5.188, 6.287], [5.262, 10.362, 9.956], [5.945, 9.084, 9.264], [5.506, 4.292, 10.024], [5.934, 4.643, 6.084], [2.359, 10.478, 6.021], [3.961, 5.355, 7.855], [3.424, 9.337, 5.599], [2.252, 0.192, 7.653], [2.692, 1.472, 5.426], [4.458, 0.77, 8.862], [8.807, 7.499, 6.746], [10.143, 7.243, 7.609], [4.354, 6.725, 5.672], [0.823, 8.751, 9.396], [7.696, 5.58, 10.544], [7.714, 2.934, 10.195], [9.003, 0.622, 8.329], [7.481, 0.161, 7.9], [2.132, 8.628, 11.496], [3.844, 4.8, 24.071], [4.994, 3.049, 24.496], [8.224, 8.036, 20.241], [5.291, 3.344, 19.264], [7.057, 8.192, 16.482], [0.665, 10.121, 18.914], [10.244, 3.059, 24.5], [1.11, 3.144, 20.81], [9.546, 0.735, 15.574], [1.05, 4.78, 18.84], [2.552, 3.057, 24.446], [9.785, 8.547, 19.09], [5.315, 4.801, 22.682], [9.992, 3.438, 17.078], [7.79, 6.422, 15.649], [5.314, 8.302, 22.679], [10.241, 10.058, 24.494], [3.343, 8.563, 17.442], [7.799, 10.056, 24.445], [7.841, 8.306, 22.488], [5.315, 1.304, 22.677], [3.02, 7.99, 15.316], [2.549, 10.054, 24.442], [1.306, 1.479, 18.239], [8.835, 3.202, 19.758], [2.593, 1.309, 22.487], [1.596, 4.164, 12.56], [2.592, 8.308, 22.482], [1.653, 8.148, 18.776], [4.991, 10.053, 24.492], [4.989, 6.551, 24.494], [6.67, 6.62, 20.77], [5.596, 6.598, 18.939], [1.18, 10.059, 22.969], [3.261, 1.413, 17.807], [7.842, 4.805, 22.49], [10.24, 6.555, 24.496], [4.248, 5.208, 19.642], [7.797, 6.559, 24.445], [6.187, 8.91, 14.823], [6.433, 3.053, 22.97], [0.099, 2.91, 19.018], [1.183, 3.059, 22.971], [4.278, 8.031, 19.445], [7.347, 7.556, 18.469], [7.844, 1.308, 22.489], [7.448, 9.875, 20.178], [7.801, 3.056, 24.446], [2.429, 4.604, 20.331], [3.842, 8.302, 24.068], [9.092, 8.306, 24.073], [7.866, 4.722, 20.379], [6.429, 6.552, 22.97], [9.095, 4.805, 24.074], [2.548, 6.558, 24.438], [3.847, 1.302, 24.07], [1.704, 6.582, 20.757], [0.295, 6.659, 18.556], [6.43, 10.054, 22.97], [0.064, 8.308, 22.683], [6.646, 4.811, 18.686], [6.382, 3.379, 20.906], [2.966, 10.125, 18.852], [3.886, 9.878, 13.587], [9.096, 1.308, 24.074], [2.655, 8.436, 20.481], [0.065, 1.311, 22.683], [2.593, 4.803, 22.485], [1.178, 6.557, 22.966], [1.243, 9.885, 20.816], [4.953, 2.724, 17.307], [0.063, 4.807, 22.681], [4.952, 3.914, 14.937], [9.288, 6.173, 19.927], [4.4, 4.77, 12.505], [5.159, 7.594, 17.11], [10.384, 6.61, 16.555], [0.577, 7.95, 14.476], [7.576, 0.642, 18.734], [9.224, 6.924, 14.642], [1.68, 6.561, 15.479], [5.94, 1.383, 19.175], [3.304, 0.914, 14.6], [0.18, 9.746, 15.283], [5.164, 6.406, 14.5], [1.502, 0.108, 14.39], [4.608, 8.251, 14.169], [2.796, 5.349, 14.585], [7.278, 9.948, 17.388], [7.576, 2.018, 16.97], [3.734, 10.286, 16.427], [0.985, 9.51, 16.889], [5.912, 2.718, 12.063], [6.043, 2.628, 15.742], [9.515, 0.883, 18.934], [2.718, 2.068, 15.977], [3.352, 2.834, 19.393], [0.146, 5.514, 14.316], [8.872, 8.705, 15.287], [9.134, 2.566, 15.729]]}, "run_times": ["melt and quench of 2 cells with the learned potential PET-MAD, 64 runs (172 atoms): 2,169 to 5,211 s each on 4 vCPUs (AMD EPYC, Intel Xeon).", "r²SCAN relaxation, 128 runs (172 atoms): 123 to 933 s each on 16 vCPUs (AMD EPYC, Intel Xeon).", "HSE06 single point, 4 runs (172 atoms): 501 to 856 s each on 16 vCPUs (AMD EPYC, Intel Xeon)."]}